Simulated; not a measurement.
{"formula": "CaEu2Cu2O6", "space_group": "C2/c", "property": "magnetic ordering temperature, exchange couplings and magnons", "method": {"name": "r²SCAN+U (U = 3 eV on Cu and 5.4 eV on Eu) linear response, with a classical Monte Carlo", "program": "The DFT code and UppASD 6.0.2", "known_error": "Our tests had too few crystals with such spins to give its error."}, "notes": ["These values belong to the calculated collinear order, which may well not be the real one, and another order would have others.", "The spins are turned slightly, with all the electrons free to relax, and the energy is mapped on E = −Σ J e·e over pairs of unit vectors, so a positive J favours parallel spins.", "The response is on a k-mesh of 75 points, with 232 empty bands and a smearing of 0.05 eV.", "The Curie–Weiss temperature is much rougher than an ordering temperature, and can have the wrong sign where couplings compete.", "An element's sites are numbered as they come in the structure.", "The remaining notes are on the crystal's structure and ground state.", "r²SCAN can make the volume of a compound of divalent Eu 5% too small. It also binds trivalent Eu too weakly, by about 0.6 eV for each Eu atom beyond its usual error, in our test against measurement.", "r²SCAN+U can choose the wrong magnetic order, or give one to a crystal that really has none."], "caution": "Some of these results are doubtful; see the notes after them.", "values": {"curie_temperature_K": null}, "structure": {"cell": {"a": 15.362, "b": 6.139, "c": 6.094, "beta": 106.79}, "sites": [["Ca", "4e", 0, 0.0417, 0.25], ["Eu", "8f", 0.1958, 0.1869, 0.7196], ["Cu", "8f", 0.0818, 0.4091, 0.9963], ["O", "8f", 0.0417, 0.3014, 0.5391], ["O", "8f", 0.1251, 0.1139, 0.0317], ["O", "8f", 0.2031, 0.4861, 0.4803]], "relaxed_in": "r²SCAN+U (U = 3 eV on Cu)", "starting_structure": "a measured one from the Crystallography Open Database"}, "ground_state": {"method": "r²SCAN+U", "program": "dft", "energy_above_hull_meV_per_atom": 36, "magnetic_order": "ferromagnetic", "kind_of_order_is_decided_in_this_method": false}, "notes_on_the_results": {"notes": ["None of the figures below is given as a value, since its Eu has the moment of the trivalent ion, whose real orbital moment cancels its spin, so that the real crystal may lack the model's spins on Eu.", "In this calculation it is an insulator. Its spins are Eu 6.03 and Cu 0.97 μB, with what they induce around them. The moment on O1 (0.14 μB) counts as induced, and not as a spin.", "The chief couplings in meV, each with the first atom's number of such neighbours: Cu–Cu +10.7 (1 at 2.76 Å), −0.20 (2 at 3.24 Å), −0.35 (1 at 3.31 Å); Eu–Cu −1.4 (1 at 3.08 Å), −2.4 (1 at 3.11 Å), −0.10 (1 at 3.40 Å), +7.1 (1 at 4.11 Å), +6.2 (1 at 4.31 Å), +3.7 (1 at 4.35 Å). They are chosen by strength, number and nearness, and the strongest left out is Eu–Eu +0.7 (1 at 3.43 Å).", "All of one atom's couplings add up to: Eu +14.6, Cu +22.4 meV. The model fades them out between 7 and 14 Å, and each sum is of the faded ones, though the chief couplings are given whole.", "Cooled in UppASD, the model ends in another collinear order, 1.5 meV per spin below this order. That gain is 14.3% of the cooled state's energy. In that state the Eu–Cu pairs at 3.08 Å that are parallel in this order have a mean cosine of −1.00, and the Eu–Eu pairs at 3.46 Å that are parallel in this order have a mean cosine of −1.00.", "In a classical Monte Carlo (UppASD) the cooled state orders at 44 K, against 86 K in mean field. That state isn't the collinear order that was calculated. Couplings from small turns may not hold so far from the calculated order, so they suggest only that turning some spins would lower it. The Curie–Weiss temperature is +22 K for these classical spins.", "The remaining notes are on the crystal's structure and ground state.", "Its Eu has a moment of about 6 μB, which marks it as trivalent, or nearly so. The real trivalent ion has no moment in its ground state, since its orbital moment, which is left out here, cancels its spin. r²SCAN+U also puts its one empty majority-spin 4f level at or just above the Fermi level, which closes any real gap or makes it far too narrow.", "The magnetic order is undecided, since the lowest states are too close to rank with confidence.", "r²SCAN puts europium's filled 4f states too high, which often closes a gap, and then makes its magnetic order unreliable. In that functional the crystal's electrons nearly fill whole bands, so the real one may well be a semiconductor."]}, "run_times": {"this_property": ["r²SCAN+U single point (22 atoms, 60 k-points, spin-polarised, light settings): 16 s on 16 vCPUs (AMD EPYC).", "r²SCAN+U single point with exchange couplings (22 atoms, 75 k-points, spin-polarised): 14 min on 16 vCPUs (AMD EPYC).", "UppASD, classical Heisenberg Monte Carlo temperature scan with the model's ground state (8 spins and 1,350 couplings per cell, supercells of some thousands of spins): 37 s on 16 vCPUs (AMD EPYC).", "Together these used 4.0 vCPU-hours."]}}